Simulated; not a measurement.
{"property": "core-level binding energies and their shifts (XPS)", "surface": "amorphous SiO₂ with 4.1 OH per nm²", "species": "What this step leaves on the surface.", "step": "Co-reactant's ligand exchange, on amorphous SiO₂ with 4.1 OH per nm²: first Si(nPr)(OMe)₃ binds at O–H and loses OMe as MeOH; and in this step H₂O replaces the grafted group's OMe with OH, releasing MeOH", "equation": "O–Si(nPr)(OMe)₂* + H₂O → O–Si(nPr)(OH)(OMe)* + MeOH", "notation": "A star marks what is bound to the surface. The atoms before a grafted atom count the surface's hydrogens that its ligands have taken, and it may be bonded to more. nPr is propyl and OMe is methoxo.", "molecules": ["Si(nPr)(OMe)₃, trimethoxy(propyl)silane", "H₂O, water", "MeOH, methanol"], "structure_from": "r²SCAN+rVV10 in our DFT code relaxed it, after a search with a learned potential. In that functional the step's energy is +0.06 eV, where a negative one is downhill. That doesn't show that the step occurs, and the product may have lower forms.", "series": ["Core levels after a step on several surfaces: first Si(nPr)(OMe)₃ binds at X–H and loses OMe as MeOH; and in this step H₂O replaces the grafted group's OMe with OH, releasing MeOH, changing the surface", "Core levels after a step on amorphous SiO₂ with 4.1 OH per nm²: first Si(nPr)L₃ binds at O–H and loses L as HL; and in this step H₂O replaces the grafted group's L with OH, releasing HL, changing the ligand L", "Core levels after a step on amorphous SiO₂ with 4.1 OH per nm²: first a precursor of Si binds at O–H and loses OMe as MeOH; and in this step H₂O replaces the grafted group's OMe with OH, releasing MeOH, changing the rest of the precursor"], "slab": "The slab was cut from a glass that the learned potential PET-MAD-S 1.6 quenched from the melt, and that r²SCAN+rVV10 relaxed to zero stress. Its lower part is held, and the cut bonds there are capped with H or OH. That potential chose which silanols to condense, and annealed the top, and r²SCAN+rVV10 then chose among several forms. Here its cell has 62 O, 30 Si, 22 H and 4 C in all, on 1.45 nm², which makes 0.69 of the added species per nm². This is one patch of 1.5 nm² of one glass, whose sites differ from each other and from other patches'. It has strained small rings, and hollows about 5 Å deep. The clean face is metastable, as a rearranged form of a slab of 101 atoms lies about 1.6 eV lower in r²SCAN+rVV10.", "definition": "A binding energy is the energy that takes one electron out of that atom's core shell, with the other electrons relaxed and the nuclei held, as in the main line of an X-ray photoelectron spectrum (XPS). It counts from the clean face's vacuum level, with the substrate's own lines held where they are on the clean face, as spectra are aligned in practice. A measured spectrum counts from the sample's Fermi level, and so lies several eV lower, so it's the distances between the lines here, the substrate's included, that compare with one. A shift is this line less the other, so that a positive one is a higher binding energy. Its initial-state part is the change in the depth of the shell's Kohn–Sham level without a hole, and its final-state part is the rest, which is negative where the hole is better screened. Satellites, multiplets and vibrations are left out.", "method": "Plane-wave PAW DFT in VASP 6.6.1, in r²SCAN, HSE06 and PBEsol, all on that one structure, with a cutoff of 450 eV, real-space projectors, Gaussian smearing of 0.05 eV, the Γ point, and the Coulomb kernel cut off across the vacuum. The PAW files are O, Si_GW, H and C. Each energy is the difference of two self-consistent total energies, with and without the hole (ΔSCF). The hole is spherical and has no spin, and the rest of the core is frozen. The runs have no spin. The electron leaves the slab. Our own classical correction turns the thin slab, with a hole in every cell, into a thick solid with one hole. It treats the hole as a charge in a layered dielectric (after Komsa and Pasquarello, Phys. Rev. Lett. 110, 095505, 2013), whose permittivity is the slab's own answer to a field in r²SCAN. With a hole the bands' fillings are held, with few or no empty bands, so VASP's warnings of too few bands and of their order are expected. The energy is minimised until a step gains under 3 meV, or for at most 16 steps (twice, if those still gain over 30), in PBEsol from the ground state's orbitals, and then in each other functional from the last one's. That aims at the state which grows out of the ground state, though where the hole pulls an empty level down, electrons can drift into it. Charges are Bader's, from critic2, and count the hole's own. They're only a rough guide to a shift, since a hole makes its atom's basin swell, and the border between two atoms of one element moves easily. So a species' gain of Bader electrons overstates what the hole draws from the slab, most of all where its atom is bonded to the surface. A bond here is a distance within about 0.4 Å of the sum of two covalent radii. For H that is 0.3 Å, so a line's fragment may be named without an H that bridges to the surface.", "scale": "The calculation gives only differences, so each functional is made to match one measured line of each element, which no shift depends on: Si 2p3/2 at 107.1 eV in SiH4 gas (our estimate from the 107.3 eV that Ozaki et al., 2016 give for Si 2p, which we take for the doublet's centre); O 1s at 539.9 eV in H2O gas (as given by Ozaki et al., 2016); C 1s at 290.84 eV in CH4 gas (as given by Wang and Chong, 2025).", "known_errors": "Our lab check was on OH, water and small molecules on oxides, half of them on TiO₂. r²SCAN missed 14 measured shifts between two lines of one element in one sample by 0.30 eV on average, or 11% of their mean size (HSE06 by 0.31 eV and PBEsol by 0.29 eV), and by 1.1 at most, and had the right sign in 14 of the 14 of 0.2 eV or more. It missed 4 distances between lines of unlike elements by 0.34 eV on average, or 0.16% (HSE06 by 0.26 eV and PBEsol by 0.53 eV), and by 0.5 at most. That met our own marks. It had no case like this one, with such a species on this sort of substrate, so these values' errors may be larger. On the molecules by which we chose the PAW files, r²SCAN's shifts differed on average from those of all-electron PySCF, whose whole core relaxes, by 0.18 eV for Si (7%; 6 molecules; 0.11 eV in the final-state part alone), 0.03 eV for O (2%; 8 molecules; 0.05 eV in the final-state part alone) and 0.05 eV for C (1%; 10 molecules; 0.03 eV in the final-state part alone). In tests on a few insulators and semiconductors, a line moved by 0.03 eV on average and 0.16 at most with the holes twice as far apart, at the same coverage (21 holes, in PBEsol); by 0.03 eV on average and 0.10 at most with a thicker slab (9 holes, in PBEsol); by 0.01 eV on average and 0.08 at most with a finer k-mesh (15 holes, in PBEsol); by 0.03 eV on average and 0.13 at most with a cutoff of 600 eV and exact projectors (9 holes, in r²SCAN). Between our thin slabs of one compound, the distance of the substrate's own lines from each other varies by up to about 0.4 eV (0.7 in SrTiO₃). No shift of a surface species from a free molecule was checked against measurements, and such a one also has the error of the face's vacuum level. The lines are for this coverage, and include the field of the species in the other cells. In three PBEsol tests outside metals, a quarter of the coverage moved a line by 0.14 to 0.37 eV, or 14 to 27% of the species' change to the vacuum level. A line also depends on its structure: bonds 0.02 Å shorter moved one molecule's Hf 4f by 0.22 eV.", "substrate": {"about": "Its own lines are of a hole on one atom near the clean slab's middle, which is only 5 Å under its outermost atoms, moved by their initial-state shifts to the mean of that element's atoms there.", "binding_energy_eV": {"Si 2p3/2": {"r²SCAN": 108.86, "HSE06": 108.91, "PBEsol": 108.59}, "O 1s": {"r²SCAN": 538.2, "HSE06": 538.17, "PBEsol": 538.16}}, "standard_deviation_of_those_atoms'_levels_in_r²SCAN_eV": {"Si": 0.18, "O": 0.16}, "electronic_permittivity_in_the_slab's_middle_in_r²SCAN": 2.3, "change_of_the_vacuum_level_from_the_clean_face's_in_r²SCAN_eV": -0.04}, "lines": [{"line": "Si 2p3/2", "atom": "Si1", "which_is": "Si in C4H11O2Si, bonded to 2 O and C, and to O of the surface", "atoms_like_it_with_itself": 1, "bond_lengths_ang": {"O": [1.62, 1.65], "C": [1.84], "surface O": [1.65]}, "height_over_the_clean_face's_outermost_heavy_atom_ang": 0.8, "binding_energy_eV": {"r²SCAN": 107.48, "HSE06": 107.53, "PBEsol": 107.32}, "shifts": [{"from": "the substrate's own line", "eV": {"r²SCAN": -1.38, "HSE06": -1.38, "PBEsol": -1.27}, "initial-state_part_in_r²SCAN_eV": -1.43, "final-state_part_in_r²SCAN_eV": 0.05}, {"from": "free Si(nPr)(OMe)3's Si bonded to 3 O and C", "eV": {"r²SCAN": 0.35, "HSE06": 0.36, "PBEsol": 0.29}, "initial-state_part_in_r²SCAN_eV": 0.89, "final-state_part_in_r²SCAN_eV": -0.54}], "in_r²SCAN": {"bader_charge_without_and_with_the_hole_e": [3.1, 2.91], "species'_gain_of_bader_electrons_with_the_hole": 0.21, "correction_for_the_hole's_images_already_included_eV": 2.43}}, {"line": "O 1s", "atom": "O2", "which_is": "O in C4H11O2Si, bonded to H and Si", "atoms_like_it_with_itself": 1, "bond_lengths_ang": {"H": [0.98], "Si": [1.65]}, "hydrogen_bonds": ["accepted from O, 1.71 Å from the H", "donated to O, 1.83 Å from the H"], "height_over_the_clean_face's_outermost_heavy_atom_ang": 0.4, "binding_energy_eV": {"r²SCAN": 538.09, "HSE06": 538.06, "PBEsol": 538.03}, "shifts": [{"from": "the substrate's own line", "eV": {"r²SCAN": -0.12, "HSE06": -0.11, "PBEsol": -0.13}, "initial-state_part_in_r²SCAN_eV": -0.37, "final-state_part_in_r²SCAN_eV": 0.25}, {"from": "free H2O's O bonded to 2 H", "eV": {"r²SCAN": -1.81, "HSE06": -1.84, "PBEsol": -1.87}, "initial-state_part_in_r²SCAN_eV": 0.49, "final-state_part_in_r²SCAN_eV": -2.3}], "in_r²SCAN": {"bader_charge_without_and_with_the_hole_e": [-1.5, -0.91], "species'_gain_of_bader_electrons_with_the_hole": 0.15, "correction_for_the_hole's_images_already_included_eV": 2.39}}, {"line": "C 1s", "atom": "C3", "which_is": "C in C4H11O2Si, bonded to 2 H, C and Si", "atoms_like_it_with_itself": 1, "bond_lengths_ang": {"H": [1.09, 1.1], "C": [1.54], "Si": [1.84]}, "height_over_the_clean_face's_outermost_heavy_atom_ang": 0.8, "binding_energy_eV": {"r²SCAN": 289.63, "HSE06": 289.69, "PBEsol": 289.71}, "shifts": [{"from": "free Si(nPr)(OMe)3's C bonded to 2 H, C and Si", "eV": {"r²SCAN": -0.15, "HSE06": -0.14, "PBEsol": -0.19}, "initial-state_part_in_r²SCAN_eV": 0.38, "final-state_part_in_r²SCAN_eV": -0.53}], "in_r²SCAN": {"bader_charge_without_and_with_the_hole_e": [-0.63, -1.41], "species'_gain_of_bader_electrons_with_the_hole": 0.08, "correction_for_the_hole's_images_already_included_eV": 2.43}}, {"line": "O 1s", "atom": "O4", "which_is": "O in C4H11O2Si, bonded to C and Si", "atoms_like_it_with_itself": 1, "bond_lengths_ang": {"C": [1.42], "Si": [1.62]}, "height_over_the_clean_face's_outermost_heavy_atom_ang": 2.2, "binding_energy_eV": {"r²SCAN": 537.8, "HSE06": 537.79, "PBEsol": 537.85}, "shifts": [{"from": "the substrate's own line", "eV": {"r²SCAN": -0.4, "HSE06": -0.38, "PBEsol": -0.31}, "initial-state_part_in_r²SCAN_eV": -0.74, "final-state_part_in_r²SCAN_eV": 0.34}, {"from": "free Si(nPr)(OMe)3's O bonded to C and Si", "eV": {"r²SCAN": 0.01, "HSE06": 0.04, "PBEsol": -0.03}, "initial-state_part_in_r²SCAN_eV": 0.5, "final-state_part_in_r²SCAN_eV": -0.49}], "in_r²SCAN": {"bader_charge_without_and_with_the_hole_e": [-1.39, -0.77], "species'_gain_of_bader_electrons_with_the_hole": 0.09, "correction_for_the_hole's_images_already_included_eV": 2.56}}, {"line": "C 1s", "atom": "C5", "which_is": "C in C4H11O2Si, bonded to 3 H and O", "atoms_like_it_with_itself": 1, "bond_lengths_ang": {"H": [1.09, 1.09, 1.09], "O": [1.42]}, "height_over_the_clean_face's_outermost_heavy_atom_ang": 2.5, "binding_energy_eV": {"r²SCAN": 292.07, "HSE06": 292.1, "PBEsol": 291.96}, "shifts": [{"from": "free Si(nPr)(OMe)3's C bonded to 3 H and O (the mean of 3 such atoms, at 292.16 eV in r²SCAN, which lie from 292.09 to 292.29)", "eV": {"r²SCAN": -0.1, "HSE06": -0.09, "PBEsol": -0.14}, "initial-state_part_in_r²SCAN_eV": 0.41, "final-state_part_in_r²SCAN_eV": -0.51}], "in_r²SCAN": {"bader_charge_without_and_with_the_hole_e": [0.51, -0.56], "species'_gain_of_bader_electrons_with_the_hole": 0.06, "correction_for_the_hole's_images_already_included_eV": 2.61}}, {"line": "C 1s", "atom": "C6", "which_is": "C in C4H11O2Si, bonded to 3 H and C", "atoms_like_it_with_itself": 1, "bond_lengths_ang": {"H": [1.09, 1.09, 1.09], "C": [1.52]}, "height_over_the_clean_face's_outermost_heavy_atom_ang": -0.6, "binding_energy_eV": {"r²SCAN": 289.78, "HSE06": 289.8, "PBEsol": 289.76}, "shifts": [{"from": "free Si(nPr)(OMe)3's C bonded to 3 H and C", "eV": {"r²SCAN": -0.64, "HSE06": -0.64, "PBEsol": -0.7}, "initial-state_part_in_r²SCAN_eV": 0.06, "final-state_part_in_r²SCAN_eV": -0.7}], "in_r²SCAN": {"bader_charge_without_and_with_the_hole_e": [-0.08, -1.1], "species'_gain_of_bader_electrons_with_the_hole": 0.03, "correction_for_the_hole's_images_already_included_eV": 2.31}}, {"line": "C 1s", "atom": "C7", "which_is": "C in C4H11O2Si, bonded to 2 H and 2 C", "atoms_like_it_with_itself": 1, "bond_lengths_ang": {"H": [1.09, 1.1], "C": [1.52, 1.54]}, "height_over_the_clean_face's_outermost_heavy_atom_ang": -0.6, "binding_energy_eV": {"r²SCAN": 290.05, "HSE06": 290.07, "PBEsol": 290.04}, "shifts": [{"from": "free Si(nPr)(OMe)3's C bonded to 2 H and 2 C", "eV": {"r²SCAN": -0.53, "HSE06": -0.52, "PBEsol": -0.59}, "initial-state_part_in_r²SCAN_eV": 0.21, "final-state_part_in_r²SCAN_eV": -0.74}], "in_r²SCAN": {"bader_charge_without_and_with_the_hole_e": [0.08, -1.06], "species'_gain_of_bader_electrons_with_the_hole": 0.05, "correction_for_the_hole's_images_already_included_eV": 2.32}}, {"line": "O 1s", "atom": "O8", "which_is": "surface O bonded to Si, and to Si of the species", "atoms_like_it_with_itself": 1, "bond_lengths_ang": {"Si": [1.6], "species Si": [1.65]}, "height_over_the_clean_face's_outermost_heavy_atom_ang": -0.4, "binding_energy_eV": {"r²SCAN": 537.76, "HSE06": 537.73, "PBEsol": 537.74}, "shifts": [{"from": "the substrate's own line", "eV": {"r²SCAN": -0.45, "HSE06": -0.44, "PBEsol": -0.42}, "initial-state_part_in_r²SCAN_eV": -0.48, "final-state_part_in_r²SCAN_eV": 0.03}], "in_r²SCAN": {"bader_charge_without_and_with_the_hole_e": [-1.62, -0.9], "correction_for_the_hole's_images_already_included_eV": 2.32}}], "agreement_of_the_functionals": {"shifts_whose_sign_they_agree_on": 9, "shifts_whose_sign_they_disagree_on": 0, "other_shifts_within_0.1_eV_of_zero_in_one_or_more": 2, "their_mean_span": "0.06 eV, or 11% of the shifts' mean size"}, "clean_face's_top_atoms'_binding_energies_in_r²SCAN_eV": ["O bonded to H and Si, 0.0 Å deep: 537.80", "O bonded to H and Si, 0.4 Å deep: 538.92", "Si bonded to 4 O, 1.7 Å deep: 108.88", "O bonded to 2 Si, 2.8 Å deep: 538.15"], "structure": {"about": "In Å, with z along the outward normal. The atoms with lines are numbered, and the rest of the species and the slab's nearest atoms follow.", "cell_ang": [[12.048, 0.0, 0.0], [-0.184, 12.041, 0.0], [0.0, 0.0, 24.0]], "atoms": ["Si1 0.00 0.00 0.00", "O2 -1.05 1.22 -0.37", "C3 1.71 0.66 0.00", "O4 -0.36 -0.68 1.43", "C5 -1.61 -1.31 1.68", "C6 3.70 1.40 -1.41", "C7 2.31 0.79 -1.41", "O8 -0.19 -1.14 -1.18", "H 4.11 1.46 -2.43", "H 3.68 2.42 -1.00", "H 4.39 0.81 -0.81", "H 1.64 1.40 -2.04", "H 2.34 -0.20 -1.88", "H 2.34 0.01 0.61", "H 1.71 1.64 0.49", "H -1.62 -1.65 2.72", "H -2.44 -0.61 1.54", "H -1.76 -2.17 1.03", "H -2.00 1.03 -0.45", "Si -1.04 -1.25 -2.53", "H -0.45 2.73 -0.89", "O -3.78 0.90 -0.86", "H -3.79 1.86 -1.06", "O -0.78 -2.75 -3.13", "O -0.64 -0.09 -3.57", "O -2.61 -1.03 -2.23", "H -2.81 3.55 -0.40", "O 0.04 3.58 -0.96", "O 2.40 2.71 -4.34", "O -3.18 3.37 -1.28", "Si -3.92 -0.05 -2.16", "O 2.66 0.05 -4.76", "O 3.64 -2.27 -3.71", "Si 1.99 1.44 -5.30", "Si 2.70 -1.58 -4.84", "O -5.14 -1.09 -2.01", "O 0.37 4.26 -3.57", "O 1.21 -2.12 -4.62", "Si 1.87 4.25 -4.19", "O 0.38 1.40 -5.40"]}, "run_times": ["the ground state of a slab in VASP, in PBEsol and then r²SCAN and then HSE06, with its answer to a field (118 atoms): 979 s on 16 vCPUs (Intel Xeon).", "a core hole of a slab in VASP, in PBEsol and then r²SCAN and then HSE06, 8 runs (118 atoms): 802 to 1,069 s each on 16 vCPUs (AMD EPYC, Intel Xeon)."]}